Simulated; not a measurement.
{"formula": "MnCuAu14", "space_group": "Amm2", "property": "magnetic ground state among collinear orders", "method": {"name": "r²SCAN", "program": "dft", "known_error": "On metals of V to Ni other than oxides and halides in our tests, it told rightly whether a magnet has a net moment or is an antiferromagnet in 82 of 96, made strong magnets' net moments 14% too large on average, and gave moments to 13 of 22 that have no magnetic order. Its competing phases and elements may have used any of our builds. Put on one zero, their energies agreed within 0.13 meV per atom in nine of ten, but about one magnetic run in fifty ended in another state."}, "notes": ["The moments are spins alone, and a site's is that within a sphere whose radius is about 0.4 of its atom's shortest bond.", "The values with spin–orbit coupling rest on a further run, with no atom moved and the spins started along c. All the others leave it out.", "Plain r²SCAN's moments in the antiferromagnetic metals that we tested were about right where the measured ones are large, but 1 to 2 μB too high where those are about 2 μB or less. Plain r²SCAN also gives moments, small or large, to many metals that have no magnetic order."], "caution": "Some of these results are doubtful; see the notes after them.", "structure": {"cell": {"a": 9.454, "b": 5.82, "c": 9.958}, "sites": [["Mn", "2a", 0, 0, 0], ["Cu", "2a", 0, 0, 0.5008], ["Au", "2b", 0.5, 0, 0.161], ["Au", "2b", 0.5, 0, 0.661], ["Au", "4c", 0.2449, 0, 0.3324], ["Au", "4c", 0.2473, 0, 0.8327], ["Au", "4d", 0, 0.2491, 0.7525], ["Au", "4e", 0.5, 0.2495, 0.4126], ["Au", "8f", 0.2377, 0.2488, 0.5786]], "relaxed_in": "r²SCAN", "starting_structure": "a calculated one from the Alexandria database"}, "values": {"magnetic_order": "antiferromagnetic", "kind_of_order_is_decided_in_this_method": true, "net_moment_μB_per_formula_unit": 0.0, "site_moments_μB": {"Mn": [4.34, -4.34]}, "with_spin_orbit": {"sizes_of_spin_moments_μB": {"Mn": 4.33}}, "without_it_on_the_same_k_points": {"sizes_of_spin_moments_μB": {"Mn": 4.35}}, "list_of_orders": [{"order": "the ground state's order (spins opposed in all of the Mn–Mn pairs at 5.77 Å and none at 9.41 Å)", "energy_meV_per_magnetic_atom": -27}, {"order": "spins opposed in all of the Mn–Mn pairs at 5.77 Å and all at 9.41 Å", "energy_meV_per_magnetic_atom": -25}, {"order": "spins opposed in half of the Mn–Mn pairs at 5.77 Å and all at 9.41 Å", "energy_meV_per_magnetic_atom": -19.1}, {"order": "spins opposed in half of the Mn–Mn pairs at 5.77 Å and none at 9.41 Å", "energy_meV_per_magnetic_atom": -15.1}, {"order": "parallel spins", "energy_meV_per_magnetic_atom": 0}]}, "ground_state": {"method": "r²SCAN", "program": "dft", "energy_above_hull_meV_per_atom": 33}, "notes_on_the_results": {"notes": ["By their coarse meshes of k-points, the list's energies can be several meV off.", "Spins are opposed in all of the Mn–Mn pairs at 5.77 Å and in none at 5.82 Å. The spins form alternating (001) layers, 5.0 Å apart.", "This is the lowest state found from six collinear starts. The list's distances and energies, per Mn, are from rougher runs with fewer k-points, on the structure relaxed from parallel spins. With the two compared states relaxed and with the full k-points, this state lies 21 meV per Mn below parallel spins. The list leaves out further states, from +3.9 up."]}}